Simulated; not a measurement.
{"formula": "Eu2MgSi2O7", "space_group": "P-42_1m", "property": "lattice thermal conductivity", "of": {"temperature_K": 600}, "method": {"name": "the phonons' Boltzmann equation with three-phonon, four-phonon and isotope scattering but none by spins, and wave-like tunnelling between branches, on forces from r²SCAN", "program": "The DFT code, phono3py 4.13 and FourPhonon 1.3, with our own scripts for the force constants", "known_error": "In our test of r²SCAN near 300 K on 7 crystals with such strongly damped phonons, it was typically a factor of 1.4 from the measured value, and mostly too low. None of those was a metal or a magnet, or held hydrogen."}, "notes": ["The conductivity is a mean over directions, for the perfect lattice as it is at 0 K, whether or not that survives to this temperature.", "The force constants were fitted to the forces in 58 randomly displaced supercells, without the long-range forces of Born charges, for which the crystal's gap in r²SCAN is too narrow.", "The forces are those of the ferromagnetic state that was calculated, at 0 K. Heat that the spins carry is left out, and so is their scattering of phonons. That scattering would lower the lattice's part, above all where the spins are disordered. In our test at 300 K, MnF₂, MnO and MnTe, and NiO and Fe₂O₃ with a U, came out at 0.7 to 1.4 times their measured conductivities, but Cr₂O₃ at 3.4 times.", "The strongest bonds set the cubic forces' share, which says little of a loosely held atom.", "The carriers' medians are weighted by the heat that each mode carries, and that of the free path needn't be the product of the other two. These medians follow whichever modes still carry the heat, so more scattering can raise them.", "Branches are counted from the lowest at each wavevector.", "The phonons' mesh has 225 wavevectors, and a listed mode's share of the heat is that of all its equivalent wavevectors together. The modes nearest Γ also stand for the longer waves that the mesh misses, so their shares, and those of the lowest frequencies, depend on the mesh. The four-phonon rates are sampled at random, so the lifetime and share of a mode that is scattered mostly that way can be far off.", "Tunnelling between branches is in the conductivity, and is left out of the shares of the heat and of the medians.", "An element's sites are numbered in the order in which the structure lists them.", "The heat capacity and the diffusivity too are the vibrations' alone.", "Wavevectors q are in the reciprocal axes of the conventional cell.", "The remaining notes are on the crystal's structure and ground state.", "r²SCAN can make the volume of a compound of divalent Eu 5% too small.", "r²SCAN puts europium's filled 4f states too high, so the real gap may be much wider than r²SCAN's.", "r²SCAN can choose the wrong magnetic order, or give one to a crystal that really has none."], "caution": "Some of these results are doubtful; see the notes after them.", "structure": {"cell": {"a": 7.999, "c": 5.15}, "sites": [["Eu", "4e", 0.1644, 0.6644, 0.4912], ["Mg", "2a", 0, 0, 0], ["Si", "4e", 0.3608, 0.8608, 0.0557], ["O", "2c", 0, 0.5, 0.8395], ["O", "4e", 0.359, 0.859, 0.744], ["O", "8f", 0.0795, 0.1896, 0.801]], "relaxed_in": "r²SCAN", "starting_structure": "a measured one from the Crystallography Open Database"}, "values": {"conductivity_W_per_m_K": 1.4, "conductivity_by_axis_W_per_m_K": {"a": 1.6, "b": 1.6, "c": 0.91}, "isotopically_pure_conductivity_W_per_m_K": 1.4, "conductivity_in_100_nm_grains_W_per_m_K": 1.2, "conductivity_by_axis_within_one_100_nm_grain_W_per_m_K": {"a": 1.4, "b": 1.4, "c": 0.78}, "frequency_below_which_heat_is_carried_in_100_nm_grains_cm-1": {"50%": 52, "90%": 497}, "percent_of_heat_by_the_lowest_three_branches_in_100_nm_grains": 58, "lattice_thermal_diffusivity_mm2_per_s": 0.5, "isochoric_heat_capacity_MJ_per_m3_K": 2.69, "heat_carriers": {"median_free_path_nm": 8.9, "median_speed_km_per_s": 2.6, "median_lifetime_ps": 3.6, "percent_of_heat_capacity_that_carries_half_the_heat": 0.37}, "frequency_below_which_heat_is_carried_cm-1": {"50%": 42, "90%": 470}, "percent_of_heat_by_frequency_cm-1": {"0 to 100": 71, "100 to 200": 5, "200 to 300": 7, "300 to 400": 6, "400 to 500": 3, "500 to 600": 5, "over 600": 3}, "percent_of_heat_by_branch": {"1": 20, "2": 30, "3": 16, "4": 2, "5": 0, "6": 0, "7 to 72": 32}, "modes_that_carry_the_most_heat": [{"branch": 2, "at": "q = (1/5, 0, 0)", "equivalent_wavevectors": 4, "frequency_cm-1": 27, "speed_km_per_s": 3.0, "lifetime_ps": 27, "percent_of_heat": 13.6}, {"branch": 1, "at": "q = (1/5, 0, 1/9)", "equivalent_wavevectors": 8, "frequency_cm-1": 31, "speed_km_per_s": 2.6, "lifetime_ps": 12, "percent_of_heat": 7.4}, {"branch": 3, "at": "q = (0, 0, 1/9)", "equivalent_wavevectors": 2, "frequency_cm-1": 38, "speed_km_per_s": 5.2, "lifetime_ps": 11, "percent_of_heat": 6.6}, {"branch": 3, "at": "q = (1/5, 0, 0)", "equivalent_wavevectors": 4, "frequency_cm-1": 43, "speed_km_per_s": 4.3, "lifetime_ps": 5.5, "percent_of_heat": 5.6}, {"branch": 2, "at": "q = (1/5, 0, 1/9)", "equivalent_wavevectors": 8, "frequency_cm-1": 34, "speed_km_per_s": 2.8, "lifetime_ps": 6.8, "percent_of_heat": 4.8}, {"branch": 2, "at": "q = (1/5, 1/5, 1/9)", "equivalent_wavevectors": 8, "frequency_cm-1": 40, "speed_km_per_s": 2.6, "lifetime_ps": 5.8, "percent_of_heat": 3.0}, {"branch": 1, "at": "q = (1/5, 0, 0)", "equivalent_wavevectors": 4, "frequency_cm-1": 24, "speed_km_per_s": 2.8, "lifetime_ps": 5.5, "percent_of_heat": 2.3}, {"branch": 1, "at": "q = (1/5, 1/5, 0)", "equivalent_wavevectors": 4, "frequency_cm-1": 32, "speed_km_per_s": 2.5, "lifetime_ps": 8.0, "percent_of_heat": 2.2}], "heat_capacity_weighted_anharmonic_linewidth_percent_of_frequency": 7.1, "cubic_forces_at_classical_thermal_displacements_percent_of_harmonic": 21, "four_phonon_percent_of_heat_carrying_phonons_scattering": 16, "tunnelling_percent_of_conductivity": 40}, "ground_state": {"method": "r²SCAN", "program": "dft", "energy_above_hull_meV_per_atom": 0, "magnetic_order": "ferromagnetic", "kind_of_order_is_decided_in_this_method": false}, "notes_on_the_results": {"notes": ["The conductivity would be 13% higher without four-phonon scattering, and unchanged in the relaxation-time approximation.", "Our own correction for the longest sound waves, which phono3py's mesh samples poorly, gives 12% of the conductivity.", "The grains' walls are taken to scatter every phonon. The conductivity in grains includes 0.55 W/(m K) of tunnelling, which was calculated again with the walls' scattering added to the modes' widths. The values by axis within one grain include tunnelling.", "Tunnelling isn't calculated again for the mean values without four-phonon scattering and with one isotope of each element, but is held at 0.55 W/(m K).", "By the fitted force constants, the lowest optical mode at Γ is 64 cm⁻¹, moving the atoms mostly perpendicular to c, with 97% of its kinetic energy on Eu; and the lowest mode of the waves that double the cell, at X, is 52 cm⁻¹, moving the atoms mostly along c, with 68% of its kinetic energy on Eu and 21% on O (13% on O3). A mode can be low because its atoms are heavy, so these shares needn't show which atom is held most loosely.", "At 600 K its phonons are strongly damped. Heat then also shifts their frequencies, which is left out, and can change the value by a third or more.", "A separate calculation of its harmonic spectrum, by frozen waves, found no imaginary mode at its own wavevectors.", "The remaining notes are on the crystal's structure and ground state.", "The magnetic order is undecided, since the lowest states are too close to rank with confidence.", "The gap depends on the order: in r²SCAN and on the same k-points, another state, with opposed spins and no net moment, has a gap that is 0.12 eV wider."]}, "run_times": {"this_property": ["Drawing of randomly displaced supercells: 2 s on 4 vCPUs (Intel Xeon).", "r²SCAN single point, 62 runs (spin-polarised): from 60 s (72 atoms, 18 k-points) to 5.4 min (120 atoms, 3×3×3 k-mesh) on 16 vCPUs (AMD EPYC), summing to 2.2 h.", "phono3py and FourPhonon, phonon Boltzmann transport with three-phonon scattering and randomly sampled four-phonon processes, after a fit of force constants to given forces (24 atoms, 225 three-phonon q-points): 2.6 min on 16 vCPUs (AMD EPYC).", "Together these used 37 vCPU-hours."]}}